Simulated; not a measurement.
{"formula": "NaTlO2", "space_group": "R-3m", "property": "Seebeck coefficient against doping and temperature", "of": {"carriers": "holes"}, "method": {"name": "Boltzmann equation at a constant relaxation time, on r²SCAN's bands with spin–orbit coupling", "program": "The DFT code and BoltzTraP2 26.3.1", "known_error": "In our only tests with gaps over 1 eV in r²SCAN, on three oxides and TiCoSb, whose gaps reach 2.2 eV, it fell short of all 14 measured coefficients, typically by a third."}, "notes": ["BoltzTraP2 interpolated the bands from 227 k-points that symmetry leaves distinct, and misses further points near the edges by about 1 meV.", "Each mass is that of one parabolic band with as many holes and the same conductivity or Seebeck coefficient. Those are of the holes alone, and count the undoped crystal's own among them.", "The values without an axis are for grains of all orientations side by side.", "While one sign of carrier conducts, the coefficient depends on how the relaxation time changes with energy, and not on its length. The second set of values has scattering in proportion to the density of states, which in doped crystals missed measurements by more, nearly always falling short, and sometimes had the wrong sign.", "Doping only moves the Fermi level in the static crystal's bands, which is crude at 10²¹ per cm³. Phonon drag and polarons are left out, and whether the crystal can be so doped or so heated isn't calculated."], "caution": "Some of these results are doubtful; see the notes after them.", "structure": {"cell": {"a": 3.366, "c": 16.42}, "sites": [["Na", "3a", 0, 0, 0], ["Tl", "3b", 0, 0, 0.5], ["O", "6c", 0, 0, 0.242]], "relaxed_in": "r²SCAN", "starting_structure": "a calculated one from the Materials Project"}, "values": {"net_doping_per_cm3": [1e+18, 1e+19, 1e+20, 1e+21], "seebeck_coefficient_microvolt_per_K": {"300 K": [648, 453, 277, 177], "600 K": [848, 650, 455, 274], "900 K": [110, 692, 512, 318]}, "seebeck_coefficient_with_scattering_by_density_of_states_microvolt_per_K": {"300 K": [512, 316, 135, 38], "600 K": [637, 478, 285, 127], "900 K": [-616, -202, 369, 208]}, "seebeck_coefficient_by_axis_microvolt_per_K": {"a": {"300 K": [649, 453, 278, 181], "600 K": [848, 651, 455, 274], "900 K": [209, 691, 508, 312]}, "c": {"300 K": [647, 450, 266, 142], "600 K": [841, 646, 451, 278], "900 K": [-279, 695, 553, 363]}}, "conductivity_over_relaxation_time_1e18_per_ohm_m_s": {"300 K": [0.011, 0.11, 0.99, 8.3], "600 K": [0.0082, 0.082, 0.81, 7.8], "900 K": [0.015, 0.071, 0.7, 6.9]}, "conductivity_over_relaxation_time_by_axis_1e18_per_ohm_m_s": {"a": {"300 K": [0.014, 0.14, 1.3, 11], "600 K": [0.011, 0.11, 1.1, 11], "900 K": [0.018, 0.096, 0.95, 9.3]}, "c": {"300 K": [0.0034, 0.033, 0.32, 2.4], "600 K": [0.0023, 0.023, 0.22, 2.1], "900 K": [0.0093, 0.022, 0.21, 2.1]}}, "undoped_seebeck_coefficient_microvolt_per_K": {"600 K": -704, "900 K": -461}, "undoped_seebeck_coefficient_with_scattering_by_density_of_states_microvolt_per_K": {"600 K": -814, "900 K": -517}, "undoped_seebeck_coefficient_by_axis_microvolt_per_K": {"a": {"600 K": -656, "900 K": -432}, "c": {"600 K": -818, "900 K": -531}}, "undoped_conductivity_over_relaxation_time_1e18_per_ohm_m_s": {"600 K": 0.00053, "900 K": 0.03}, "undoped_conductivity_over_relaxation_time_by_axis_1e18_per_ohm_m_s": {"a": {"600 K": 0.00056, "900 K": 0.031}, "c": {"600 K": 0.00047, "900 K": 0.026}}, "undoped_carriers_of_each_sign_per_cm3": {"600 K": 5000000000000000.0, "900 K": 3e+17}, "fermi_level_below_the_valence_band_top_eV": {"300 K": [-0.12, -0.06, 0.01, 0.09], "600 K": [-0.33, -0.21, -0.09, 0.03], "900 K": [-0.58, -0.4, -0.22, -0.04]}, "conductivity_mass_in_electron_masses": {"300 K": [2.6, 2.7, 2.9, 3.4], "600 K": [3.4, 3.4, 3.5, 3.6], "900 K": [4.0, 4.0, 4.0, 4.1]}, "seebeck_mass_in_electron_masses": {"300 K": [3.3, 3.4, 3.9, 7.8], "600 K": [7.8, 7.8, 8.0, 8.9], "900 K": [8.3, 8.3, 8.3, 8.4]}, "highest_power_factor_over_relaxation_time_1e10_W_per_m_K2_s": {"300 K": 26, "600 K": 59, "900 K": 70}, "doping_at_that_power_factor_per_cm3": {"300 K": 1e+21, "600 K": 1e+21, "900 K": 1e+21}, "seebeck_coefficient_at_that_power_factor_microvolt_per_K": {"300 K": 177, "600 K": 274, "900 K": 318}, "gap_of_these_bands_eV": 1.0}, "ground_state": {"method": "r²SCAN", "program": "dft", "energy_above_hull_meV_per_atom": 0, "magnetic_order": "none"}, "notes_on_the_results": {"notes": ["The undoped crystal's own electrons and holes change the coefficient by 10 μV/K or more up to 10¹⁹ per cm³ at 900 K, and the second set's often at heavier doping and lower temperature too. Those values hang on the gap, and on giving electrons and holes the same relaxation time. r²SCAN usually makes a gap too narrow. HSE06 gives these bands a gap of 1.80 eV.", "The bands have a gap of 1.00 eV, against a gap of 1.05 eV without spin–orbit coupling.", "Within 0.3 eV of their top, the valence bands have maxima at the zone-boundary point k = (0, 0, 1.5) (one valley), at the zone-boundary point k = (0, 0, 1.5) (one valley, 0.09 eV lower), at the zone-boundary point k = (0, 0.5, 1) (3 valleys, 0.14 eV lower) and at the zone-boundary point k = (0, 0.5, 1) (3 valleys, 0.27 eV lower). Here k is in the reciprocal axes of the conventional cell. Valleys with a barrier of under 15 meV between them count as one.", "The undoped values hang on the gap, and the coefficient above all on the assumption that electrons and holes have the same relaxation time. At 600 K they hold only for a perfect crystal, since a real one's defects can outnumber so few carriers. At 600 K the coefficient can be tens of μV/K off, since the sums count no state over 18 kT from the Fermi level. At 300 K the gap is too wide for the sums to give them.", "The highest power factor is sought among the dopings of 10¹⁷ to 10²¹ per cm³ that give the coefficient the carriers' own sign, and leave the Fermi level within 0.5 eV of the gap. At 300, 600 and 900 K it is still rising at one of those limits.", "The remaining notes are on the crystal's structure and ground state.", "At its size, the gap in r²SCAN is typically 20 to 40% too narrow, by our tests, and can be under half the real one."]}, "run_times": {"this_property": ["r²SCAN+SOC single point with band energies, 3 runs (4 atoms, 196 k-points): from 6 s (bands at 22 k-points) to 14 s (bands at 143 k-points) on 4 vCPUs (Intel Xeon), summing to 27 s.", "BoltzTraP2, band interpolation and Boltzmann transport (4 atoms, 6 bands, 227 irreducible k-points): 9 s on 4 vCPUs (AMD EPYC).", "BoltzTraP2, band interpolation and search for valleys (4 atoms, 6 bands, 227 irreducible k-points): 6 s on 4 vCPUs (AMD EPYC).", "Together these used 2.8 vCPU-minutes."]}}